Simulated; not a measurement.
{"formula": "WC", "space_group": "P-6m2", "property": "the elastic constants, and the bulk, shear and Young's moduli", "method": {"name": "small strains, starting from the crystal as relaxed in AM05", "program": "VASP 6.6.1", "run_in": "AM05", "as_run": ["VASP strained the relaxed crystal, in AM05."], "in_general": "The cell is strained slightly along each independent direction, its atoms are relaxed, and the elastic constants are read from the stresses, in the ground state's own method and magnetic order. The moduli are Hill's means for a dense polycrystal at 0 K. They say how a perfect crystal gives at first, and nothing of when it yields or breaks. Our DFT code, VASP or ABINIT gives the forces and stresses, and our own scripts fit the constants to them. Outside our DFT code they also relax the atoms, and they correct VASP's stress for its cutoff."}, "notes": ["VASP strained the relaxed crystal, in AM05."], "structure": {"cell": {"a": 2.893, "c": 2.823}, "sites": [["W", "1a", 0, 0, 0], ["C", "1d", "1/3", "2/3", 0.5]], "relaxed_in": "AM05", "starting_structure": "a measured one from the Crystallography Open Database"}, "values": {"bulk_modulus_in_GPa": 415, "shear_modulus_in_GPa": 299, "Young's_modulus_in_GPa": 724}, "notes_on_the_results": {"notes": ["Elastic constants in GPa (atoms relaxed under strains of about 2%, x along a and y in the plane of a and b): C₁₁ = 744, C₁₂ = 251, C₁₃ = 191, C₃₃ = 1000, C₄₄ = 327.", "A polycrystal, by Hill's mean: bulk modulus 415 GPa, shear modulus 299 GPa, Young's modulus 724 GPa, Poisson's ratio 0.21."]}, "run_times": {"this_calculation": ["The learned potential PET-OMat, finite-difference Hessian to precondition DFT's relaxation, 4 runs (2 atoms): 1 to 9 s each on 4 vCPUs, summing to 18 s.", "VASP, AM05 relaxation in a fixed cell for the elastic constants, 4 runs (2 atoms, 22,736 k-points): from 42 s (1 step) to 14 min (3 steps) on 16 vCPUs, summing to 24 min.", "Together these used 6.4 vCPU-hours."]}}